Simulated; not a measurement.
{"formula": "MgFe(CO3)2", "space_group": "P-1", "property": "refractive index and optical absorption", "method": {"name": "r²SCAN+U by independent particles, moved to HSE06's gap, without excitons, local fields, phonons or spin–orbit coupling", "program": "dft", "known_error": "We have no test on magnets, and in our tests on 54 other crystals with direct gaps over 1.2 eV, it missed the refractive index measured below the gap by 3% on average."}, "notes": ["In a magnet one shift for all transitions is crude, and those within an ion's own shell, which colour many such crystals, are missing.", "The onsets share the error of HSE06's gap. In our tests on 44 magnetic insulators of 3d metals, HSE06 missed the measured gap, mostly an edge of absorption, by 0.7 eV on average, and was usually too wide.", "The remaining notes are on the crystal's structure and ground state.", "The crystal's structure is within 0.1 Å of space group R-3.", "In our tests on oxides, the gap in r²SCAN with a U missed measured ones by 0.5 eV on average, and was about as often too wide as too narrow.", "r²SCAN+U can choose the wrong magnetic order, or give one to a crystal that really has none.", "With a U, an order of the d orbitals can distort a crystal far more than it really does."], "caution": "Some of these results are doubtful; see the notes after them.", "structure": {"cell": {"a": 4.648, "b": 4.678, "c": 5.712, "alpha": 90.54, "beta": 113.68, "gamma": 119.73}, "sites": [["Mg", "1a", 0, 0, 0], ["Fe", "1g", 0, 0.5, 0.5], ["C", "2i", 0.496, 0.7484, 0.2454], ["O", "2i", 0.2249, 0.2449, 0.7552], ["O", "2i", 0.2246, 0.4709, 0.2464], ["O", "2i", 0.4863, 0.0179, 0.2447]], "relaxed_in": "r²SCAN+U (U = 2.5 eV on Fe)", "starting_structure": "a calculated one from the Materials Project"}, "values": {"refractive_index_at_long_wavelengths": 1.73, "electronic_permittivity": 3.0, "refractive_index_at_589_nm": 1.75, "refractive_index_at_589_nm_by_polarisation": {"perpendicular to the ab plane": 1.6, "at 45° from b": 1.82, "at 15° from a": 1.83}, "birefringence_at_long_wavelengths": 0.219, "birefringence_at_589_nm": 0.233, "abbe_number": 50, "onset_of_direct_absorption_at_1_per_μm_eV": 4.73, "onset_above_band_gap_eV": 0.72, "onset_of_direct_absorption_at_10_per_μm_eV": 6.44, "direct_absorption_at_589_nm_per_μm": 0, "efficiency_of_an_ideal_solar_cell_0.5_μm_thick_by_direct_absorption_percent": 0.0}, "ground_state": {"method": "r²SCAN+U", "program": "dft", "energy_above_hull_meV_per_atom": 0, "magnetic_order": "antiferromagnetic", "kind_of_order_is_decided_in_this_method": false}, "notes_on_the_results": {"notes": ["Every transition is moved up by 0.65 eV, which makes the least direct gap 4.01 eV, as in HSE06. That is also its band gap.", "The transition across r²SCAN+U's least direct gap is forbidden or nearly so: its Kane energy 2|p|²/m is under 0.01 eV. No transition at that point up to 3.0 eV higher has a mean Kane energy of 1 eV.", "Direct absorption that is under 1 per μm, but can still matter in a thick piece, begins at the least direct gap of 4.01 eV.", "Some polarisation reaches 1 per μm at 4.12 eV, but from 4.21 to 4.66 eV none does, and only at 5.53 eV do they all. The first polarisation lies at 14° from a and the last at 7° from c, 75° apart. In between, the strongest absorption falls back to 0.00 per μm, at 4.52 eV.", "Up to 11 eV, the mean ε₂, smoothed, has a peak of 3.3 at 8.4 eV.", "A weaker band lies below the main absorption, and the onset at 1 per μm may be either's.", "The remaining notes are on the crystal's structure and ground state.", "The crystal's relaxation began in space group R-3 with 10 atoms in the primitive cell, and didn't keep that symmetry.", "The magnetic order is undecided, since the lowest states are too close to rank with confidence.", "The gap depends on the order: in r²SCAN+U and on the same k-points, another state, with a net moment of 4.0 μB per formula unit, has a gap that is 0.20 eV narrower."]}, "run_times": {"this_property": ["HSE06 single point with band energies (20 atoms, 30 k-points, bands at 7 k-points, spin-polarised): 49 s on 16 vCPUs (AMD EPYC).", "r²SCAN+U single point with independent-particle optics, 2 runs (20 atoms, 216 k-points, spin-polarised): 55 s (1 k-point for the optics, 39 empty bands) and 19 min (58 empty bands) on 16 vCPUs (AMD EPYC).", "Together these used 5.6 vCPU-hours."]}}